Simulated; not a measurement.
{"formula": "Fe5IrAl6", "space_group": "Cmmm", "property": "Mössbauer parameters", "of": {"nucleus": "193Ir"}, "method": {"name": "r²SCAN", "program": "dft", "known_error": "These runs use the DFT code's usual PAW data, as the ground state did."}, "notes": ["The hyperfine field rests on the calculated magnetic order, leaves out its orbital and dipolar parts, which can be as large, and isn't given as a value. It has hardly been tested at this nucleus, and may be several times off.", "Spin–orbit coupling is left out, which can move the gradients at and beside Ir. In our tests it moved some heavy elements' by next to nothing, and Bi's in Bi₂Se₃ by over half.", "The gradients are those of the magnetic state, whose order, uneven filling of the orbitals or slight distortion can give a site a gradient or an asymmetry that the structure's symmetry forbids.", "The line was fitted to shifts from −2.26 to +0.26 mm/s, so one outside that range may be further off.", "The remaining notes are on the crystal's structure and ground state.", "r²SCAN puts the magnetic metals Cr, Fe and Co too low in energy beside many of their compounds, so one that has been made can seem unstable, most of all where that element is among its competing phases.", "r²SCAN can give a metal moments that are too large, or that the real one lacks, and can choose the wrong order."], "structure": {"cell": {"a": 3.935, "b": 11.798, "c": 6.581}, "sites": [["Fe", "2a", 0, 0, 0], ["Fe", "4i", 0, 0.3347, 0], ["Fe", "4j", 0, 0.3323, 0.5], ["Ir", "2d", 0, 0, 0.5], ["Al", "4l", 0, 0.5, 0.2501], ["Al", "8n", 0, 0.1686, 0.2488]], "relaxed_in": "r²SCAN", "starting_structure": "a calculated one from the Alexandria database"}, "values": {"sites": {"Ir": {"isomer_shift_mm_per_s": 0.31, "quadrupole_splitting_mm_per_s": 3.61, "Vzz_1e21_V_per_m2": 22.9, "asymmetry": 0.35, "Vzz_axis": "along c", "contact_hyperfine_field_T": null}}}, "ground_state": {"method": "r²SCAN", "program": "dft", "energy_above_hull_meV_per_atom": 48, "magnetic_order": "antiferromagnetic"}, "notes_on_the_results": {"notes": ["The parameters are for atoms at rest. Velocities are for the γ ray of 73 keV. The splitting has the sign of eQVzz, for the ground level's tabulated quadrupole moment Q of +751 mb (Stone, IAEA, INDC(NDS)-0833, 2021).", "At Ir the calculation gives a contact hyperfine field of size 131.7 T.", "By Löwdin's projections in the DFT code, Ir's d orbitals hold 8.23 electrons, and dxy + dx²−y² − (dxz + dyz)/2 − dz² is +0.01, with z along the axis of Vzz. These counts move charge from anions to cations, so they compare only between sites with like neighbours, and to about 0.03 electron. A positive imbalance makes Vzz more positive, but uneven p orbitals, which aren't counted, often outweigh it.", "The isomer shift is against Ir metal, from the density at the nucleus by a straight line that is fitted to the measured shifts of 7 sites. So few sites make the known error itself unsure, and five of them are complex ions, which we calculated in salts of our own choice."]}, "run_times": {"this_property": ["r²SCAN single point with electric field gradients (24 atoms, 616 k-points, spin-polarised): 83 s on 16 vCPUs (Intel Xeon).", "r²SCAN single point with electric field gradients on a coarser k-mesh as a check (24 atoms, 270 k-points, spin-polarised): 62 s on 16 vCPUs (Intel Xeon).", "r²SCAN single point (24 atoms, 270 k-points, spin-polarised): 50 s on 16 vCPUs (Intel Xeon).", "Together these used 52 vCPU-minutes."]}}